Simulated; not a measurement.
{"formula": "Ba3Sr4O7", "space_group": "Immm", "property": "point defect", "of": {"defect": "interstitial Sr"}, "method": {"name": "DD-RSH-CAM supercell at one k-point, with the atoms held where r²SCAN left them after a search in PBEsol, and corrected for its size", "program": "VASP 6.6.1, with our DFT code for the band gap and the permittivities, and pydefect 0.10.1 for the correction", "known_error": "This sort of defect wasn't checked systematically, but donors' levels deeper than 0.1 eV were 0.4 eV from measured ones on average, and anion vacancies' 0.2 eV."}, "notes": ["Charges from +2 to 0 were calculated, in a supercell of 84 atoms whose images lie 11.3 Å apart. There, at one mean-value k-point, away from Γ, VASP relaxed seven defect structures with PBEsol, and then, with r²SCAN, the best at each charge that the defect held. A relaxation stops, often at its first step in the second functional, once it is predicted to gain under 4 meV more in the first or 8 meV in the second, and that gain is counted. One that runs out of steps may have up to 50 meV left. The size correction (after Kumagai and Oba) uses a static permittivity of 28 to 43 by axis.", "VASP then ran DD-RSH-CAM on four of the defect's structures and on the perfect cell, with the atoms held. Those are the states that were stable in r²SCAN or might become so, and the hybrid hasn't tested any other charge. The valence-band top is the perfect cell's highest level, moved by r²SCAN's step from its k-point to the true top, and the gap of 5.3 eV is DD-RSH-CAM's by our DFT code. DD-RSH-CAM's share of exact exchange falls from 100% at short range to 27% at long range, which is the inverse of the crystal's electronic permittivity, and is half way between at 0.4 Å.", "Only its likeliest places were calculated, so a lower one may have been missed.", "The remaining notes are on the crystal's structure and ground state.", "The gap in r²SCAN is typically 20 to 30% too narrow, by our tests."], "caution": "Some of these results are doubtful; see the notes after them.", "structure": {"cell": {"a": 3.763, "b": 5.336, "c": 26.466}, "sites": [["Ba", "2a", 0, 0, 0], ["Ba", "4i", 0, 0, 0.1451], ["Sr", "4i", 0, 0, 0.2852], ["Sr", "4i", 0, 0, 0.4282], ["O", "2d", 0.5, 0, 0.5], ["O", "4j", 0.5, 0, 0.0735], ["O", "4j", 0.5, 0, 0.2221], ["O", "4j", 0.5, 0, 0.3597]], "relaxed_in": "r²SCAN", "starting_structure": "a calculated one from the Materials Project"}, "values": {"stable_charges": null, "transition_levels": null}, "ground_state": {"method": "r²SCAN", "program": "our DFT code", "energy_above_hull_meV_per_atom": 36, "magnetic_order": "none"}, "notes_on_the_results": {"notes": ["Its levels in DD-RSH-CAM aren't settled, since at a charge of +1 and 0 a carrier has a wide orbital, which in so small a cell gains up to 0.4 eV too much by exchange with itself.", "Counting from the valence-band top, the study from r²SCAN's energies, in HSE06's gap of 3.9 eV, has (+2/+1) shallow, about 0.021 eV from the conduction-band bottom by a hydrogen-like model; (+1/0) shallow, under 0.01 eV from the conduction-band bottom by a hydrogen-like model.", "These further numbers aren't settled. By DD-RSH-CAM's own states, at +2, +1 and 0, (+2/+1) lies 0.45 eV below the conduction-band bottom, and (+1/0) lies 0.43 eV below the conduction-band bottom. The energy of so spread an electron depends on the cell. At its one k-point, the perfect crystal's lowest empty level lies 0.16 eV above the conduction-band bottom, and the electron gains up to 0.41 eV by exchange with itself. At a charge of +1 another structure lies 0.04 eV lower, but there some of the charge is in a band."]}, "run_times": {"this_property": ["Our DFT code, r²SCAN DFPT permittivity and Born charges with their ground state (14 atoms, 49 k-points, further k-points of its own for the field's response): 28 s on 4 vCPUs (AMD EPYC 9R45).", "Our DFT code, RPA@r²SCAN dielectric matrix at one q-point with its ground state (14 atoms, 9 k-points, 1,109 empty bands, 150 eV screening cutoff): 22 s on 16 vCPUs (AMD EPYC).", "Our DFT code, DD-RSH-CAM single point (14 atoms, 49 k-points): 76 s on 16 vCPUs (AMD EPYC).", "Our DFT code, DD-RSH-CAM's screened stand-in single point with band energies (14 atoms, 49 k-points, bands at 3 k-points): 3.2 min on 16 vCPUs (Intel Xeon).", "Our DFT code, r²SCAN single point (14 atoms, 48 k-points): 7 s on 4 vCPUs (Intel Xeon 6975P-C).", "Our DFT code, HSE06 single point with band energies (14 atoms, 49 k-points, bands at 3 k-points): 86 s on 16 vCPUs (AMD EPYC).", "Our DFT code, r²SCAN single point with band energies (14 atoms, 120 k-points, bands at 4 k-points): 12 s on 4 vCPUs (Intel Xeon 6975P-C).", "Our DFT code, r²SCAN DFPT Γ-point phonons, permittivity and Born charges with their ground state (14 atoms, 49 k-points, further k-points of its own for the field's response): 91 s on 4 vCPUs (Intel Xeon 6975P-C).", "pydefect, finite-size charge corrections, 10 runs: 3 to 6 s each on 4 vCPUs (AMD EPYC), summing to 40 s.", "Its runs, timed or not, include those on the perfect crystal, and the semilocal search for the defect's structures."]}}